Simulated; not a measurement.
{"formula": "Sc3FeGa3Ge2", "space_group": "P-62m", "property": "magnetic moments under pressure", "method": {"name": "r²SCAN, from cells of slightly less and more volume with the shape and atoms relaxed, at 0 K", "program": "dft", "known_error": "In our tests of r²SCAN on three strongly magnetic metals, the net moment's fall with pressure was within 12% of the measured one in two of them, but three times too small in YFe₂, and in 29 crystals whose d ln m/d ln V was 1 or more, another meta-GGA found no magnetic order in half, and typically differed by a factor of two in the rest."}, "notes": ["The remaining notes are on the crystal's structure and ground state.", "r²SCAN puts the magnetic metals Cr, Fe and Co too low in energy beside many of their compounds, so one that has been made can seem unstable, most of all where that element is among its competing phases.", "r²SCAN can give a metal moments that are too large, or that the real one lacks, and can choose the wrong order."], "values": {"log_moment_slope_with_log_volume": 2.73, "hydrostatic_bulk_modulus_GPa": 97.8}, "structure": {"cell": {"a": 6.668, "c": 3.959}, "sites": [["Sc", "3f", 0.4039, 0, 0], ["Fe", "1a", 0, 0, 0], ["Ga", "3g", 0.7667, 0, 0.5], ["Ge", "2d", "1/3", "2/3", 0.5]], "relaxed_in": "r²SCAN", "starting_structure": "a calculated one from the Alexandria database"}, "ground_state": {"method": "r²SCAN", "program": "dft", "energy_above_hull_meV_per_atom": 18, "magnetic_order": "antiferromagnetic"}, "notes_on_the_results": {"notes": ["With 2% less and more volume (steps of 0.02 in ln V), and the shape and atoms relaxed, in the same magnetic order, the pressure changes by +2.04 and −1.87 GPa, which is a bulk modulus of 97.8 GPa. Each 1% of volume changes a by 0.37% and c by 0.27%.", "The integral of the spin density's size, which is 0.26 μB per atom, changes by −5.64% when squeezed and by +5.29% when stretched, so d ln m/d ln V is 2.73."]}, "run_times": {"this_property": ["r²SCAN relaxation in a fixed cell, 5 runs (18 atoms, 448 k-points, spin-polarised): from 30 s (1 step) to 72 s (4 steps) on 16 vCPUs (AMD EPYC), summing to 4.2 min."]}}